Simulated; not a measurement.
{"formula": "Ba6AuIn", "space_group": "R-3", "property": "relaxed structure and formation energy", "method": {"name": "r²SCAN", "program": "dft", "known_error": "On alloys and other crystals with few anions or none in our tests, it missed measured formation enthalpies by 0.05 eV per atom and volumes by 1.5% on average. Its competing phases and elements may have used any of our builds. Put on one zero, their energies agreed within 0.13 meV per atom in nine of ten, but about one magnetic run in fifty ended in another state."}, "notes": ["A learned potential took the relaxation's first steps, and DFT finished it. No distortion of lower symmetry was looked for, except any that an order of spins or orbitals brings, so the crystal may be unstable against one.", "The values with spin–orbit coupling rest on a further run, with no atom moved and the spins started along c. All the others leave it out.", "The hull is built from a list of measured and predicted phases of these elements, in the same method. Most of those were relaxed by a learned potential and then loosely by DFT, which in a few left the potential's cell as it was.", "In our tests the cohesive energies of 22 transition metals missed by 0.4 eV per atom on average, and a compound carries its elements' errors in proportion.", "The states at the Fermi level are averaged over about 0.1 eV.", "The formation energy is relative to bcc Ba, fcc Au and tetragonal In.", "Our list of phases has no other structure of this formula, so none was compared."], "caution": "Some of these results are doubtful; see the notes after them.", "structure": {"cell": {"a": 8.326, "c": 23.15}, "sites": [["Ba", "18f", 0.0058, 0.3526, 0.584], ["Au", "3a", 0, 0, 0], ["In", "3b", 0, 0, 0.5]], "relaxed_in": "r²SCAN", "before_relaxation": {"source": "a calculated one from the Alexandria database", "space_group": "R-3", "cell": {"a": 8.228, "c": 23.259}, "sites": [["Ba", "18f", 0.0028, 0.3551, 0.5829], ["Au", "3a", 0, 0, 0], ["In", "3b", 0, 0, 0.5]]}}, "values": {"formation_energy_eV_per_atom": -0.304, "energy_above_hull_meV_per_atom": 89, "cohesive_energy_eV_per_atom": 2.56, "band_gap_eV": 0.0, "states_at_fermi_level_per_eV_per_atom": 0.9, "unenhanced_sommerfeld_coefficient_mJ_per_K2_per_mol_of_atoms": 2.13, "density_g_per_cm3": 4.07, "volume_Å3_per_atom": 57.9, "magnetic_order": "antiferromagnetic", "kind_of_order_is_decided_in_this_method": true, "net_moment_μB_per_formula_unit": 0.0, "formation_energy_with_spin_orbit_eV_per_atom": -0.305, "band_gap_with_spin_orbit_eV": 0.0, "states_at_fermi_level_with_spin_orbit_per_eV_per_atom": 0.92, "dimensions_of_bonding": 3, "is_polar": false, "nearest_neighbours_Å": {"Ba–Au": 3.29, "Ba–In": 3.5}, "neighbours": {"Ba": "1 Au at 3.29 Å and 1 In at 3.50 Å (Au–Ba–In 130°)", "Au": "6 Ba at 3.29 Å [octahedron]", "In": "6 Ba at 3.50 Å [octahedron]"}, "lowest_mixture_of_other_formulas": [{"formula": "Ba3Au", "space_group": "P6_322", "share_of_atoms": 0.5, "formation_energy_eV_per_atom": -0.436, "structure_is_from": "our own calculations"}, {"formula": "Ba28In11", "space_group": "Imm2", "share_of_atoms": 0.443, "formation_energy_eV_per_atom": -0.395, "structure_is_by_analogy": true}, {"formula": "Ba", "share_of_atoms": 0.057}], "energy_above_that_mixture_meV_per_atom": 89}, "notes_on_the_results": {"notes": ["Only some starts reach its moments, and DFT often gives such a metal moments that the real one lacks, so this one's may not be real."]}, "run_times": {"relaxation_and_ground_state": ["The learned potential PET-MAD, first guess at the structure, which DFT may not use (8 atoms): 9 s on 4 vCPUs (Intel Xeon).", "r²SCAN single point, 7 runs (8 atoms): from 11 s (81 k-points, light settings) to 56 s (98 k-points, spin-polarised, light settings) on 4 vCPUs (Intel Xeon), summing to 4.2 min.", "r²SCAN single point, 6 runs (spin-polarised, light settings): from 15 s (8 atoms, 128 k-points) to 2.2 min (16 atoms, 64 k-points) on 16 vCPUs, summing to 4.5 min.", "r²SCAN relaxation, 4 runs (spin-polarised): from 50 s (8 atoms, 98 k-points, 6 steps) to 2.6 min (8 atoms, 6×6×6 k-mesh, 7 steps) on 16 vCPUs, summing to 7.2 min.", "r²SCAN relaxation (16 atoms, 49 k-points, spin-polarised, 6 steps): 4.8 min on 16 vCPUs (AMD EPYC).", "r²SCAN relaxation (16 atoms, 108 k-points, spin-polarised, 2 steps): 2.7 min on 32 vCPUs (Intel Xeon).", "r²SCAN single point (16 atoms, 108 k-points, spin-polarised): 3.0 min on 16 vCPUs (AMD EPYC).", "r²SCAN single point with band energies (16 atoms, 108 k-points, bands at 46 k-points, spin-polarised): 1.8 min on 16 vCPUs (Intel Xeon).", "r²SCAN single point with density of states (16 atoms, 25 k-points, 200-point k-mesh for the density of states, spin-polarised): 39 s on 16 vCPUs (Intel Xeon).", "r²SCAN+SOC single point with density of states (16 atoms, 25 k-points, 200-point k-mesh for the density of states): 66 s on 16 vCPUs (AMD EPYC).", "Together these used 7.9 vCPU-hours."]}}